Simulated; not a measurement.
{"formula": "La4ScMg5", "space_group": "P4/mmm", "property": "Bader charges", "method": {"name": "r²SCAN, with Bader's analysis of the density", "program": "our DFT code", "known_error": "In our tests on over 100 crystals, our DFT code's and VASP's mean charges of an element differed by 0.01 e in the median, and by about 0.3 e at most, in perchlorates, where our DFT code's match a calculation with all the electrons."}, "notes": ["Sites are numbered by element in the order of the structure's list, and are given only where an element's atoms differ by 0.05 e or more.", "A Bader charge is not an oxidation state: in a salt it's usually smaller, and in an alloy it also counts how the atoms share the space.", "Our own script averages the atoms' charges, and gives any maximum of the density on a bond between two like atoms of a non-metal or metalloid to those atoms.", "Electrons between the atoms, as in an electride, count as an atom's unless the density has a maximum there."], "caution": "The crystal's structure or ground state is in some doubt; see the notes after the results.", "values": {"mean_charges_e": {"La": 0.61, "Sc": 0.8, "Mg": -0.65}, "charges_of_unlike_sites_e": {"Mg1": -0.6, "Mg2": -0.71, "Mg3": -0.61}, "mean_basin_volumes_Å3": {"La": 32.6, "Sc": 20.8, "Mg": 29.3}}, "structure": {"cell": {"a": 3.878, "c": 19.805}, "sites": [["La", "2g", 0, 0, 0.1884], ["La", "2g", 0, 0, 0.395], ["Sc", "1a", 0, 0, 0], ["Mg", "1d", 0.5, 0.5, 0.5], ["Mg", "2h", 0.5, 0.5, 0.0817], ["Mg", "2h", 0.5, 0.5, 0.292]], "relaxed_in": "r²SCAN", "starting_structure": "a calculated one from the Alexandria database"}, "ground_state": {"method": "r²SCAN", "program": "our DFT code", "energy_above_hull_meV_per_atom": 28, "magnetic_order": "antiferromagnetic", "kind_of_order_is_decided_in_this_method": false}, "notes_on_the_results": {"notes": ["The remaining notes are on the crystal's structure and ground state.", "The magnetic order is undecided, since the lowest states are too close to rank with confidence. Only some starts reach its moments, and DFT often gives such a metal moments that the real one lacks, so this one's may not be real."]}, "run_times": {"this_property": ["Our DFT code, r²SCAN single point with Bader charges (20 atoms, 162 k-points, spin-polarised): 63 s on 16 vCPUs (AMD EPYC)."]}}